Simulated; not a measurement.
{"formula": "Rb3Cu3As2", "space_group": "R-3m", "property": "band gap under pressure", "method": {"name": "r²SCAN+rVV10, from cells of slightly less and more volume with the shape and atoms relaxed, at 0 K", "program": "dft", "known_error": "In our tests of r²SCAN on nine mostly stiff crystals without moments, the gap's dE/d ln V was on average 1.0 eV from the measured one and its dE/dP 7 meV per GPa, though a soft crystal's error per GPa can be many times that."}, "notes": ["The remaining notes are on the crystal's structure and ground state.", "The gap in r²SCAN+rVV10 is typically 20 to 30% too narrow, by our tests."], "caution": "Some of these results are doubtful; see the notes after them.", "structure": {"cell": {"a": 5.943, "c": 20.659}, "sites": [["Rb", "3a", 0, 0, 0], ["Rb", "6c", 0, 0, 0.4108], ["Cu", "9d", 0.5, 0, 0.5], ["As", "6c", 0, 0, 0.2429]], "relaxed_in": "r²SCAN+rVV10", "starting_structure": "a calculated one, made by putting other elements into a structure from the Materials Project or the Crystallography Open Database and relaxing it with the learned potential PET-OMat"}, "values": {"gap_slope_with_pressure_meV_per_GPa": 9.0, "gap_slope_with_log_volume_eV": -0.24, "least_direct_gap_slope_with_log_volume_eV": -0.24, "hydrostatic_bulk_modulus_GPa": 26.8}, "ground_state": {"method": "r²SCAN+rVV10", "program": "dft", "energy_above_hull_meV_per_atom": 0, "band_gap_eV": 1.59, "magnetic_order": "none"}, "notes_on_the_results": {"notes": ["With 2% less and more volume (steps of 0.02 in ln V), and the shape and atoms relaxed, the pressure changes by +0.56 and −0.51 GPa, which is a bulk modulus of 26.8 GPa. Each 1% of volume changes a by 0.39% and c by 0.21%.", "The r²SCAN+rVV10 gap changes by +5 meV when squeezed and by −5 meV when stretched, so dE/d ln V is −0.24 eV and dE/dP is 9.0 meV per GPa.", "The gap stays direct, so the least direct gap has nearly the same slope.", "A slope of under 1 eV in the volume is within the method's error, so even its sign is unsure."]}, "run_times": {"this_property": ["r²SCAN+rVV10 relaxation in a fixed cell, 5 runs (8 atoms, 196 k-points): from 6 s (1 step) to 13 s (4 steps) on 16 vCPUs (Intel Xeon), summing to 45 s.", "r²SCAN+rVV10 single point with band energies, 3 runs (8 atoms, bands at 27 k-points): from 11 s (4×4×4 k-mesh) to 11 s (50 k-points) on 4 vCPUs (Intel Xeon), summing to 33 s.", "Together these used 14 vCPU-minutes."]}}